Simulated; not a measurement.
{"formula": "ScVO4", "space_group": "Cmcm", "property": "surface energy and band edges", "of": {"face": "(0 1 0)", "termination": "half a plane of Sc, with 2 O at 0.21 Å beneath it as cut"}, "method": {"name": "r²SCAN on a slab, with HSE06 for the band edges that are marked so", "program": "dft", "known_error": "In our tests on ten faces, ionisation energies were on average 0.4 eV off in HSE06 and 0.8 in r²SCAN, and up to 1.1 and 1.7 too low (MgO), and seven faces' affinities 0.3 and 0.4 eV off on average, and up to 0.9 and 1.2; the surface energy is untested."}, "notes": ["The band edges are the crystal's own, and leave out the face's states in the gap.", "The cut leaves half of one plane on each side, and a face that ends in a whole plane can have very different values.", "The cut breaks 16.2 Sc–O (2.08 to 2.14 Å) bonds per nm², for the two new faces together.", "The slab is bare and stoichiometric. A learned potential (PET-OMat) chose its cut and starting positions, from which r²SCAN relaxed it, with its middle held. A reconstruction may have been missed.", "The remaining notes are on the crystal's structure and ground state.", "In our tests on thirteen oxides of pentavalent V, the gap in r²SCAN was from 13% narrower than the measured one to 30% wider, and more often wider."], "caution": "Some of these results are doubtful; see the notes after them.", "values": {"surface_energy_J_per_m2": 0.8, "ionisation_energy_eV": 8.88, "electron_affinity_eV": 5.44, "ionisation_energy_hse06_eV": 9.68, "electron_affinity_hse06_eV": 5.05, "gap_at_face_eV": 3.12, "filled_surface_states_above_valence_top_eV": 0.32, "tensile_surface_stress_averaged_over_directions_N_per_m": -1.2, "outer_atoms_move_out_from_slab_middle_A": {"Sc": -1.48}}, "structure": {"cell": {"a": 5.682, "b": 8.43, "c": 6.518}, "sites": [["Sc", "4a", 0, 0, 0], ["V", "4c", 0, 0.3599, 0.25], ["O", "8f", 0, 0.2449, 0.0433], ["O", "8g", 0.24, 0.9752, 0.25]], "relaxed_in": "r²SCAN", "starting_structure": "a calculated one from the Open Quantum Materials Database", "slab": {"atoms": 120, "thickness_A": 21.1, "surface_cell": {"a": 5.68, "b": 13.04, "gamma": 90.0}}}, "ground_state": {"method": "r²SCAN", "program": "dft", "energy_above_hull_meV_per_atom": 13, "magnetic_order": "none"}, "notes_on_the_results": {"notes": ["Relaxing doubles the face's cell.", "It moves Sc atoms by up to 2.0 Å, so the values are of a face that has rearranged, and may no longer end as it was cut.", "The surface stress isn't converged with thickness: a thinner slab gives -0.9 N/m.", "The remaining notes are on the crystal's structure and ground state.", "The crystal lies 13 meV per atom above another structure of this formula, a measured one (COD 4501809) in space group I4_1/amd."]}, "run_times": {"this_property": ["The learned potential PET-OMat, first guess at the structure, which DFT may not use (12 atoms): 11 s on 4 vCPUs (AMD EPYC).", "The learned potential PET-OMat, screening and relaxations of candidate slabs, 3 runs (at most 128 atoms): from 1.9 min (1 face) to 11 min (13 faces) on 16 vCPUs (AMD EPYC), summing to 16 min.", "r²SCAN relaxation in a fixed cell, 6 runs (cell with vacuum): from 28 s (48 atoms, 8 k-points, 6 steps) to 1.9 min (120 atoms, 6 k-points, 8 steps) on 16 vCPUs (AMD EPYC), summing to 4.9 min.", "r²SCAN single point, 9 runs (cell with vacuum): from 11 s (48 atoms, 6 k-points) to 82 s (120 atoms, 8 k-points) on 16 vCPUs (AMD EPYC), summing to 3.9 min.", "r²SCAN single point, 3 runs: from 8 s (12 atoms, 72 k-points) to 13 s (24 atoms, 48 k-points) on 4 vCPUs (AMD EPYC), summing to 34 s.", "r²SCAN single point with band energies, 3 runs (bands at 22 k-points, cell with vacuum): from 44 s (72 atoms, 12 k-points) to 3.2 min (120 atoms, 8 k-points) on 16 vCPUs (AMD EPYC), summing to 4.8 min.", "r²SCAN single point with band energies, 2 runs (12 atoms, bands at 1 k-point): 6 s (45 k-points) and 6 s (48 k-points) on 4 vCPUs (AMD EPYC).", "HSE06 single point with band energies (12 atoms, 45 k-points, bands at 5 k-points): 13 s on 16 vCPUs (AMD EPYC).", "HSE06 single point, 3 runs (cell with vacuum): from 47 s to 90 s (both of those: 48 atoms, 6 k-points) on 16 vCPUs (AMD EPYC), summing to 3.7 min.", "Together these used 8.9 vCPU-hours.", "These runs were for 3 cuts of its faces together."]}}